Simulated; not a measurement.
{"title": "Infrared bands before and after a step. SiH₂Cl₂(g) → SiHCl₂* + H*, at the two atoms of one dimer (bare Ge and bare Ge) on Ge(001)-2×1", "sort": "dissociative adsorption", "process": "epitaxy on Ge from the vapour, or its doping, pretreatment or contamination", "equation": "SiH₂Cl₂(g) → SiHCl₂* + H*", "surface": "Ge(001)-2×1: rows of dimers, eight to a cell. It is clean. The site is the two atoms of one dimer (Ge and Ge), which are bare. In the equation, * marks a group on the surface.", "molecules": ["dichlorosilane"], "series": [{"series": "dissociative adsorption, as the crystal changes (reaction: SiH₂Cl₂(g) → SiHCl₂* + H*; face: (001)-2×1; cover of the other sites: none; site: the two atoms of one dimer)", "what_changes": "the crystal", "here": "Ge, at the two atoms of one dimer (bare Ge and bare Ge)"}, {"series": "dissociative adsorption, as the reaction changes (crystal: Ge; face: (001)-2×1; cover of the other sites: none; at the two atoms of one dimer (bare Ge and bare Ge))", "what_changes": "the reaction", "here": "SiH₂Cl₂(g) → SiHCl₂* + H*"}, {"series": "dissociative adsorption, as the crystal changes (reaction: SiH₂Cl₂(g) → SiHCl₂* + H*; face: (001)-2×1; cover of the other sites: none; strain: that of growth on Ge; at the two atoms of one dimer (bare Ge and bare Ge))", "what_changes": "the crystal", "here": "Ge"}, {"series": "dissociative adsorption, as the face changes (reaction: SiH₂Cl₂(g) → SiHCl₂* + H*; crystal: Ge; cover of the other sites: none)", "what_changes": "the face", "here": "(001)-2×1, at the two atoms of one dimer (bare Ge and bare Ge)"}, {"series": "dissociative adsorption, as the cover of the other sites changes (reaction: SiH₂Cl₂(g) → SiHCl₂* + H*; crystal: Ge; face: (001)-2×1; at the two atoms of one dimer (bare Ge and bare Ge))", "what_changes": "the cover of the other sites", "here": "none"}, {"series": "dissociative adsorption, as the site changes (reaction: SiH₂Cl₂(g) → SiHCl₂* + H*; crystal: Ge; face: (001)-2×1; cover of the other sites: none)", "what_changes": "the site", "here": "at the two atoms of one dimer (bare Ge and bare Ge)"}, {"series": "dissociative adsorption, as the site's atoms change (reaction: SiH₂Cl₂(g) → SiHCl₂* + H*; crystal: Ge; face: (001)-2×1; cover of the other sites: none; site: the two atoms of one dimer)", "what_changes": "the site's atoms", "here": "at the two atoms of one dimer (bare Ge and bare Ge)"}, {"series": "dissociative adsorption, as the strain changes (reaction: SiH₂Cl₂(g) → SiHCl₂* + H*; crystal: Ge; face: (001)-2×1; cover of the other sites: none; at the two atoms of one dimer (bare Ge and bare Ge))", "what_changes": "the strain", "here": "none"}, {"series": "dissociative adsorption, as the top layers change (reaction: SiH₂Cl₂(g) → SiHCl₂* + H*; crystal: Ge; face: (001)-2×1; cover of the other sites: none; site: the two atoms of one dimer)", "what_changes": "the top layers", "here": "the crystal's own, at the two atoms of one dimer (bare Ge and bare Ge)"}], "method": {"structures": "The slab has 7 atomic layers, and was built at the bulk's r²SCAN+rVV10 lattice constants. Its lowest two layers are held, as is the underside's ending of H. The top's reconstruction and cover were chosen, and weren't tested against others. A learned potential (or in a few steps a rule) proposed the step's product, and r²SCAN+rVV10 in our DFT code relaxed it and the surface before the step. Lower forms may exist. The periodic cell is 16.00 by 16.00 Å at 90°, with about 10 Å of vacuum along z. For this record each method relaxed all but the 64 held atoms again, in that same cell, by our quasi-Newton optimiser on VASP's forces, to 0.015 eV/Å unless a doubt says otherwise.", "dft": "Plane-wave PAW DFT in VASP 6.6.1, with a cutoff of 520 eV, the single k-point (0.25, 0.25), Gaussian smearing of 0.02 eV, a dipole correction, and no spin unless a note says so. The slab's Ge has no semicore shells, but for some or all of the atoms that move. A value is r²SCAN+rVV10's unless it names another method.", "vibrations": "Each method's force constants are from central differences of its forces, at ±0.03 Å, or ±0.015 Å for an H on C, N, O, F or another H. Only the atoms whose positions are listed move: the added and the reacting groups, some other groups whose bond to H the step stretches, shortens or turns, and some of the atoms that hold them. The others are held in place, and atoms that a translation of the slab relates share their constants.", "bands": "A band gathers nearby modes with one assignment, and gives their summed intensity and their mean wavenumber, weighted by the intensities of r²SCAN+rVV10's modes. Another method's modes, and those with every moving H replaced by D, are matched by overlap, and left out where that is poor. Modes under 300 cm⁻¹ aren't given, nor the slab's own, nor most that are dark because like groups move out of phase. A band's coupling is the kinetic energy that the held neighbours would have as free masses, as a share of its own. It's stated from 4%, where the band is less sure, and the band is left out from 8%, or from 30% for a ligand's own motion. Some that are given still lie among the slab's own phonons, and would mix with them.", "assignments": "Our code makes the assignments, by each bond's share of the potential energy and the bends' kinetic energies. Shares are rough for bends, and for bonds in a ring or a bridge, so a name with a share under half is unsure too. “On” lists a group's bonded neighbours, and a dash says nothing of a bond's order. Symmetric and antisymmetric compare a bridge's bonds to like atoms, and otherwise the like bonds of the atom that is named first. A force constant is the Cartesian one between the bond's two atoms, along the bond, and not a valence one.", "intensities": "An intensity is the usual double-harmonic one, per mole of cells, for only the named directions of the field. The normal one is from the slope of the whole cell's dipole, so it includes the slab's screening, and is that for a field in the vacuum. That slope is found from the forces in fields of ±0.1 V/Å. The in-plane one sums both directions, from PBEsol's Born charges by perturbation theory, with no dipole correction. These are rough on so few k-points, and what their sum misses zero by is taken off the slab's own heavy atoms. ", "anharmonicity": "“With anharmonicity” is an estimate for stretches of H, which takes each bond as a Morse oscillator whose exponent is from DFT's forces at ±0.06 Å, with one exponent for all of a carbon's H. It's rough for hydrogen-bonded groups."}, "known_errors": ["Against 31 measured bands of groups on semiconductors, r²SCAN+rVV10's wavenumbers (with anharmonicity for stretches of H, and otherwise harmonic) are a median 0.6% off, or 12 cm⁻¹, with 12 too high. 30 are within 6%, and the worst is 7% off. Of 23 differences of 20 cm⁻¹ or more between like bands, 23 have the right sign, and their median error is 30%. That passed our marks, which were a median of 2.5%, nine in ten within 6%, four signs in five, and differences to 50%.", "Intensities weren't checked on surfaces. In 21 measured bands of 8 small gases, r²SCAN+rVV10's are a median 18% off, and lie between 0.7 and 1.6 times the measured ones, which are themselves unsure by 10 to 20%.", "On 10 structures, letting one more shell of atoms move moved the bands above 1200 cm⁻¹ by a median of under 0.1% (at most 0.9%), and moved or split the lower ones by a median 0.7% (at most 7.4%). The former's intensities of over 10 km/mol changed by a median of under 1% (at most 87%).", "On 10 structures, a cutoff of 800 eV with finer grids (or on a metal a finer k-mesh and semicore shells) moved the bands above 1200 cm⁻¹ by a median 0.4% (at most 0.9%), and moved or split the lower ones by a median 0.2% (at most 2.1%). The former's intensities of over 10 km/mol changed by a median 3% (at most 25%).", "Wavenumbers are unscaled, and are for this one structure at rest, with its periodic images moving in phase. Overtones, Fermi resonances, line widths, temperature, other conformers and sites, and coupling to groups that are held are all left out."], "after_the_step": {"moving_atoms": "Ge₂SiH₂Cl₂", "modes_given": "9 of 21", "bands": [{"assignment": "Si–H stretch of SiH on two Cl and Ge", "at": "Si145", "modes": 1, "harmonic_per_cm": {"r²SCAN+rVV10": 2207, "rev-vdW-DF2": 2124, "PBEsol": 2137}, "with_anharmonicity_per_cm": 2127, "harmonic_with_D_per_cm": 1589, "normal_intensity_km_per_mol": {"r²SCAN+rVV10": 0.7, "rev-vdW-DF2": 0.7, "PBEsol": 0.9}, "in_plane_intensity_km_per_mol": {"PBEsol": 160}, "bond_Å": {"r²SCAN+rVV10": 1.481, "rev-vdW-DF2": 1.495, "PBEsol": 1.497}, "force_constant_eV_per_Å2": 17.0}, {"assignment": "Ge–H stretch of GeH on three Ge", "at": "Ge11", "modes": 1, "harmonic_per_cm": {"r²SCAN+rVV10": 2049, "rev-vdW-DF2": 1949, "PBEsol": 1985}, "with_anharmonicity_per_cm": 1968, "harmonic_with_D_per_cm": 1459, "normal_intensity_km_per_mol": {"r²SCAN+rVV10": 18, "rev-vdW-DF2": 18, "PBEsol": 15}, "in_plane_intensity_km_per_mol": {"PBEsol": 7.5}, "bond_Å": {"r²SCAN+rVV10": 1.544, "rev-vdW-DF2": 1.561, "PBEsol": 1.552}, "force_constant_eV_per_Å2": 14.9}, {"assignment": "bend of SiH on two Cl and Ge", "at": "Si145", "modes": 1, "harmonic_per_cm": {"r²SCAN+rVV10": 779, "rev-vdW-DF2": 741, "PBEsol": 735}, "normal_intensity_km_per_mol": {"r²SCAN+rVV10": 0.0, "rev-vdW-DF2": 0.0, "PBEsol": 0.0}, "in_plane_intensity_km_per_mol": {"PBEsol": 43}}, {"assignment": "bend of SiH on two Cl and Ge", "at": "Si145", "modes": 1, "harmonic_per_cm": {"r²SCAN+rVV10": 735, "rev-vdW-DF2": 700, "PBEsol": 696}, "harmonic_with_D_per_cm": 559, "normal_intensity_km_per_mol": {"r²SCAN+rVV10": 77, "rev-vdW-DF2": 70, "PBEsol": 71}, "in_plane_intensity_km_per_mol": {"PBEsol": 120}}, {"assignment": "antisymmetric Si–Cl stretch of Cl on Si", "at": "Cl146 Cl147", "share_percent": 50, "mixed_with": "bend of GeH on three Ge (31%)", "modes": 2, "harmonic_per_cm": {"r²SCAN+rVV10": 561, "rev-vdW-DF2": 528, "PBEsol": 540}, "normal_intensity_km_per_mol": {"r²SCAN+rVV10": 0.0, "rev-vdW-DF2": 0.1, "PBEsol": 0.0}, "in_plane_intensity_km_per_mol": {"PBEsol": 810}, "bond_Å": {"r²SCAN+rVV10": 2.055, "rev-vdW-DF2": 2.076, "PBEsol": 2.061}, "force_constant_eV_per_Å2": 14.5}, {"assignment": "bend of GeH on three Ge", "at": "Ge11", "modes": 1, "harmonic_per_cm": {"r²SCAN+rVV10": 548, "rev-vdW-DF2": 514, "PBEsol": 521}, "harmonic_with_D_per_cm": 392, "normal_intensity_km_per_mol": {"r²SCAN+rVV10": 0.3, "rev-vdW-DF2": 0.2, "PBEsol": 0.2}, "in_plane_intensity_km_per_mol": {"PBEsol": 270}}, {"assignment": "symmetric Si–Cl stretch of Cl on Si", "at": "Cl146 Cl147", "modes": 1, "harmonic_per_cm": {"r²SCAN+rVV10": 516, "rev-vdW-DF2": 491, "PBEsol": 506}, "harmonic_with_D_per_cm": 501, "normal_intensity_km_per_mol": {"r²SCAN+rVV10": 38, "rev-vdW-DF2": 37, "PBEsol": 38}, "in_plane_intensity_km_per_mol": {"PBEsol": 1.0}, "bond_Å": {"r²SCAN+rVV10": 2.055, "rev-vdW-DF2": 2.076, "PBEsol": 2.061}, "force_constant_eV_per_Å2": 14.5}, {"assignment": "Ge–Si stretch of SiH on two Cl and Ge", "at": "Si145", "share_percent": 67, "modes": 1, "harmonic_per_cm": {"r²SCAN+rVV10": 354, "rev-vdW-DF2": 335, "PBEsol": 338}, "harmonic_with_D_per_cm": 341, "normal_intensity_km_per_mol": {"r²SCAN+rVV10": 0.1, "rev-vdW-DF2": 0.4, "PBEsol": 0.1}, "in_plane_intensity_km_per_mol": {"PBEsol": 0.9}, "bond_Å": {"r²SCAN+rVV10": 2.357, "rev-vdW-DF2": 2.373, "PBEsol": 2.367}, "force_constant_eV_per_Å2": 9.4}], "agreement": "rev-vdW-DF2's wavenumbers lie a mean 5.1% below r²SCAN+rVV10's, and it agrees on the order of 8 of 8 pairs of bands 20 to 200 cm⁻¹ apart. PBEsol's wavenumbers lie a mean 4.0% below r²SCAN+rVV10's, and it agrees on the order of 8 of 8 pairs of bands 20 to 200 cm⁻¹ apart.", "positions_Å": "Ge11 8.67 8.00 14.07; Ge12 11.17 8.00 14.05; Si145 12.15 8.03 16.19; Cl146 11.51 9.71 17.20; Cl147 11.59 6.35 17.23; H148 8.25 8.00 15.55; H149 13.63 8.06 16.19"}, "difference_spectrum": {"about": "r²SCAN+rVV10's harmonic spectrum of the moving groups alone, after the step less before, for a field along the normal, with Gaussian lines 20 cm⁻¹ wide at half height. These are its largest peaks above 950 cm⁻¹ that come from the bands given, each as the km/mol of one line of the same height. A band that only shifts makes a loss beside a gain, though one of the two can be too low or too weak to be listed. Gases aren't included. Nor are any groups that were held, whose intensities can change by as much or more, as an adsorbate screens or turns them.", "peaks": [{"per_cm": 2049, "gain": 18, "mostly": "Ge–H stretch of GeH on three Ge"}]}, "notes": ["No bands were calculated before the step, where the reacting site has only bare atoms."], "run_times": ["r²SCAN+rVV10 relaxation in VASP, after a rough warm-up in PBEsol (149 atoms): 2,480 s on 32 vCPUs (AMD EPYC).", "r²SCAN+rVV10 force constants and dipole derivatives by finite differences in VASP, after a rough warm-up in PBEsol, 2 runs (149 atoms): 10,546 to 15,207 s each on 32 vCPUs (AMD EPYC).", "r²SCAN+rVV10 forces in two fields along the normal in VASP, after a rough warm-up in PBEsol (149 atoms): 1,668 s on 32 vCPUs (AMD EPYC).", "rev-vdW-DF2 relaxation in VASP, after a rough warm-up in PBEsol (149 atoms): 3,289 s on 16 vCPUs (AMD EPYC).", "rev-vdW-DF2 force constants and dipole derivatives by finite differences in VASP, after a rough warm-up in PBEsol (149 atoms): 21,370 s on 16 vCPUs (AMD EPYC).", "rev-vdW-DF2 forces in two fields along the normal in VASP, after a rough warm-up in PBEsol (149 atoms): 1,343 s on 16 vCPUs (AMD EPYC).", "PBEsol relaxation in VASP, after a rough warm-up in PBEsol (149 atoms): 757 s on 16 vCPUs (AMD EPYC).", "PBEsol force constants and dipole derivatives by finite differences in VASP, after a rough warm-up in PBEsol (149 atoms): 12,179 s on 16 vCPUs (AMD EPYC).", "PBEsol Born charges by perturbation theory in VASP, after a rough warm-up in PBEsol (149 atoms): 4,694 s on 16 vCPUs (AMD EPYC).", "PBEsol forces in two fields along the normal in VASP, after a rough warm-up in PBEsol (149 atoms): 1,056 s on 16 vCPUs (AMD EPYC)."]}